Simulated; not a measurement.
{"formula": "YZnPO", "space_group": "R-3m", "property": "point defect", "of": {"defect": "P vacancy"}, "method": {"name": "DD-RSH-CAM supercell at one k-point, with the atoms held where r²SCAN left them after a search in PBEsol, and corrected for its size", "program": "VASP 6.6.1, with our DFT code for the band gap and the permittivities, and pydefect 0.10.1 for the correction", "known_error": "Seven anion vacancies' levels were 0.2 eV from measured ones on average."}, "notes": ["Charges from +3 to −3 were calculated, in a supercell of 56 atoms whose images lie 10.3 Å apart. There, at one mean-value k-point, away from Γ, VASP relaxed 23 defect structures with PBEsol, and then, with r²SCAN, the best at each charge that the defect held. A relaxation stops, often at its first step in the second functional, once it is predicted to gain under 4 meV more in the first or 8 meV in the second, and that gain is counted. One that runs out of steps may have up to 50 meV left. The size correction (after Kumagai and Oba) uses a static permittivity of 16 to 21 by axis.", "In our tests on nine oxides of Zn, Cd or main-group metals, DD-RSH-CAM's gap was always wider than the measured one, by 0.7 eV on average. So this gap may be too wide, and levels may lie nearer one edge or both than is given.", "The remaining notes are on the crystal's structure and ground state.", "The gap in r²SCAN is typically 20 to 30% too narrow, by our tests."], "caution": "Some of these results are doubtful; see the notes after them.", "values": {"host_band_gap_eV": 2.28, "stable_charges": null, "transition_levels": [{"charges": "+1/0", "above_valence_band_eV": 1.49, "below_conduction_band_eV": 0.79}, {"charges": "0/-1", "above_valence_band_eV": null, "below_conduction_band_eV": null}, {"charges": "-1/-3", "above_valence_band_eV": null, "below_conduction_band_eV": null}]}, "structure": {"cell": {"a": 3.875, "c": 30.299}, "sites": [["Y", "6c", 0, 0, 0.1203], ["Zn", "6c", 0, 0, 0.3037], ["P", "6c", 0, 0, 0.3877], ["O", "6c", 0, 0, 0.1945]], "relaxed_in": "r²SCAN", "starting_structure": "a calculated one from the Materials Project"}, "ground_state": {"method": "r²SCAN", "program": "our DFT code", "energy_above_hull_meV_per_atom": 0, "magnetic_order": "none"}, "notes_on_the_results": {"notes": ["VASP then ran DD-RSH-CAM on five of the defect's structures and on the perfect cell, with the atoms held. Those are the states that were stable in r²SCAN or might become so, and the hybrid hasn't tested any other charge. The valence-band top is the perfect cell's highest level, moved by r²SCAN's step from its k-point to the true top, and the gap of 2.3 eV is DD-RSH-CAM's by our DFT code. DD-RSH-CAM's share of exact exchange falls from 100% at short range to 13% at long range, which is the inverse of the crystal's electronic permittivity, and is half way between at 0.4 Å.", "The study in r²SCAN has these doubts. The closed shell at a charge of −1 came out unstable beside a stable open one, from whose structure it wasn't started. So a lower form or spin of it may have been missed, and its energy and levels aren't settled. That charge may be the lowest in mid-gap, so the energy there isn't settled. The hybrid ran only on its structures, so a level beside a charge of −1 isn't settled here either.", "As the Fermi level rises through the gap, the defect's charge seems to go from +1 to 0, then −1, then −3. (+1/0) lies 1.49 eV above the valence-band top and 0.79 eV below the conduction-band bottom. (0/−1) isn't settled, and came out 1.50 eV above the valence-band top and 0.78 eV below the conduction-band bottom. (−1/−3) isn't settled, and came out 1.72 eV above the valence-band top and 0.56 eV below the conduction-band bottom. It takes more than one electron at once, but there the charge −2 lies 0.01 eV higher, so near that a negative U isn't shown.", "Counting from the valence-band top, the study from r²SCAN's energies, in HSE06's gap of 2.0 eV, has (+1/−2) at 1.29 eV; (−2/−3) at 1.41 eV. That puts (+1/−2) 0.75 eV and (−2/−3) 0.63 eV below HSE06's conduction-band bottom. Not all of that study's levels are settled.", "At a charge of +1, its 4 nearest Zn (at first 2.36 to 2.54 Å away) move about 0.15 Å inwards. At a charge of 0, with one unpaired electron and 51% of the atoms' spin on three Zn and one Y, its 4 nearest Zn (at first 2.36 to 2.54 Å away) move by up to 0.5 Å inwards. At a charge of −1, one Zn atom nearby moves 1.0 Å towards the site, and then has 3 P at 2.63 to 3.21 Å, 3 Zn at 2.76 to 2.98 Å, 2 Y at 2.96 to 3.01 Å and 1 O at 2.96 Å, while one other Zn atom moves 0.5 Å towards the site. At a charge of −3, one Zn atom nearby moves 2.1 Å, into the empty site, and then has 3 Zn at 2.35 to 2.47 Å and 3 Y at 2.88 to 3.10 Å.", "At a charge of −3 it has in effect become Zn on P's site beside a vacancy of Zn. No barrier to that change was calculated, so a plain vacancy may persist, with other levels. Only the nearest neighbours are listed, so longer bonds may be left out.", "The remaining notes are on the crystal's structure and ground state.", "Learned potentials relaxed some other structures of this formula and put them higher, and DFT didn't calculate them, so one may still be lower."]}, "run_times": {"this_property": ["Our DFT code, r²SCAN DFPT permittivity and Born charges with their ground state (8 atoms, 121 k-points, further k-points of its own for the field's response): 18 s on 16 vCPUs (AMD EPYC).", "Our DFT code, RPA@r²SCAN dielectric matrix at one q-point with its ground state (8 atoms, 4 k-points, 1,179 empty bands, 150 eV screening cutoff): 8 s on 16 vCPUs (AMD EPYC).", "Our DFT code, DD-RSH-CAM single point (8 atoms, 100 k-points): 14 s on 16 vCPUs (AMD EPYC).", "Our DFT code, DD-RSH-CAM's screened stand-in single point with band energies (8 atoms, 100 k-points, bands at 2 k-points): 52 s on 16 vCPUs (AMD EPYC).", "Our DFT code, r²SCAN single point (8 atoms, 100 k-points): 6 s on 4 vCPUs (AMD EPYC).", "Our DFT code, HSE06 single point with band energies (8 atoms, 100 k-points, bands at 2 k-points): 32 s on 16 vCPUs (AMD EPYC).", "Our DFT code, r²SCAN single point with band energies (8 atoms, 169 k-points, bands at 4 k-points): 7 s on 4 vCPUs (AMD EPYC).", "Our DFT code, r²SCAN DFPT Γ-point phonons, permittivity and Born charges with their ground state (8 atoms, 121 k-points, further k-points of its own for the field's response): 25 s on 16 vCPUs (AMD EPYC).", "pydefect, finite-size charge corrections, 29 runs: 2 to 3 s each on 4 vCPUs, summing to 65 s.", "Its runs, timed or not, include those on the perfect crystal, and the semilocal search for the defect's structures."]}}